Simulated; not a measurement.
{"formula": "Li4Pa3ZrSe8", "space_group": "R-3m", "property": "relaxed structure and formation energy", "method": {"name": "r²SCAN", "program": "dft", "known_error": "On compounds of Pa to Cm in our tests, with or without rVV10, it missed over 50 measured formation enthalpies by 0.07 to 0.08 eV per atom and 147 volumes by 2.2% on average. Its competing phases and elements may have used any of our builds. Put on one zero, their energies agreed within 0.13 meV per atom in nine of ten, but about one magnetic run in fifty ended in another state."}, "notes": ["A learned potential took the relaxation's first steps, and DFT finished it. No distortion of lower symmetry was looked for, except any that an order of spins or orbitals brings, so the crystal may be unstable against one.", "The values with spin–orbit coupling rest on a further run, with no atom moved and the spins started along c. All the others leave it out. With Pa to Cm we haven't tested the coupling's effect on the formation energy against measurement, and it can differ much between functionals and between programs.", "The hull is built from a list of measured and predicted phases of these elements, in the same method. Most of those were relaxed by a learned potential and then loosely by DFT, which in a few left the potential's cell as it was.", "In our tests the cohesive energies of 22 transition metals missed by 0.4 eV per atom on average, and a compound carries its elements' errors in proportion.", "In our tests the cohesive energies of Th to Cm missed by up to 1 eV per atom.", "The states at the Fermi level are averaged over about 0.1 eV.", "A label such as Li1 counts that element's sites, in the structure's order.", "Our list of phases has no other structure of this formula, so none was compared.", "Few compounds of Pa have been made, so a missing competing phase is likelier than usual.", "A partly filled 5f shell has several states in r²SCAN, and a calculation can end in one that is up to 0.1 eV per atom above the lowest, with another gap and another ranking of the magnetic orders. In our tests, r²SCAN's volumes for metals with moments on uranium, plutonium or americium ran from 6% too small to 15% too large.", "Protactinium has no stable isotope, so this crystal is radioactive.", "DFT can miss strong correlation in the 5f bands of protactinium, so the real states at the Fermi level may be quite different.", "r²SCAN can give a metal moments that are too large, or that the real one lacks, and can choose the wrong order."], "caution": "Some of these results are doubtful; see the notes after them.", "values": {"formation_energy_eV_per_atom": -1.507, "energy_above_hull_meV_per_atom": 39, "cohesive_energy_eV_per_atom": 4.72, "band_gap_eV": 0.0, "states_at_fermi_level_per_eV_per_atom": 0.39, "unenhanced_sommerfeld_coefficient_mJ_per_K2_per_mol_of_atoms": 0.91, "density_g_per_cm3": 6.58, "volume_Å3_per_atom": 22.78, "magnetic_order": "antiferromagnetic", "kind_of_order_is_decided_in_this_method": true, "net_moment_μB_per_formula_unit": 0.0, "formation_energy_with_spin_orbit_eV_per_atom": -1.503, "band_gap_with_spin_orbit_eV": 0.0, "states_at_fermi_level_with_spin_orbit_per_eV_per_atom": 0.5, "dimensions_of_bonding": 3, "is_polar": false, "nearest_neighbours_Å": {"Li–Se": 2.77, "Zr–Se": 2.8, "Pa–Se": 2.9}, "neighbours": {"Li1": "6 Se at 2.87 Å [LiSe₆ octahedron]", "Li2": "6 Se (2 at 2.77 and 4 at 2.78 Å) [LiSe₆ octahedron, angles 87 to 93°]", "Pa": "6 Se (4 at 2.90 and 2 at 2.91 Å) [PaSe₆ octahedron, angles 86 to 94°]", "Zr": "6 Se at 2.80 Å [ZrSe₆ octahedron, angles 86 to 94°]", "Se1": "3 Li at 2.77 Å and 3 Pa at 2.91 Å", "Se2": "3 Li (2 at 2.78 and 1 at 2.87 Å), 1 Zr at 2.80 Å and 2 Pa at 2.90 Å"}, "shortest_distances_of_other_pairs_Å": {"Li–Li": 3.96, "Pa–Pa": 3.96, "Pa–Zr": 3.96}, "lowest_mixture_of_other_formulas": [{"formula": "Li2PaSe3", "space_group": "Fddd", "share_of_atoms": 0.375, "formation_energy_eV_per_atom": -1.561, "structure_is_by_analogy": true}, {"formula": "Pa2Se3", "space_group": "Pnma", "share_of_atoms": 0.312, "formation_energy_eV_per_atom": -1.596, "structure_is_by_analogy": true}, {"formula": "Li2Se", "space_group": "Fm-3m", "share_of_atoms": 0.188, "formation_energy_eV_per_atom": -1.429, "structure_is_from": "the Materials Project"}, {"formula": "ZrSe", "space_group": "P-6m2", "share_of_atoms": 0.125, "formation_energy_eV_per_atom": -1.554, "structure_is_from": "the Materials Project"}], "energy_above_that_mixture_meV_per_atom": 39}, "structure": {"cell": {"a": 7.92, "c": 20.131}, "sites": [["Li", "3a", 0, 0, 0], ["Li", "9e", 0.5, 0, 0], ["Pa", "9d", 0.5, 0, 0.5], ["Zr", "3b", 0, 0, 0.5], ["Se", "6c", 0, 0, 0.256], ["Se", "18h", 0.1609, 0.8391, 0.5856]], "relaxed_in": "r²SCAN", "before_relaxation": {"source": "a calculated one from the Alexandria database", "space_group": "R-3m", "cell": {"a": 7.796, "c": 20.295}, "sites": [["Li", "3a", 0, 0, 0], ["Li", "9e", 0.5, 0, 0], ["Pa", "9d", 0.5, 0, 0.5], ["Zr", "3b", 0, 0, 0.5], ["Se", "6c", 0, 0, 0.2568], ["Se", "18h", 0.1618, 0.8382, 0.5864]]}}, "notes_on_the_results": {"notes": ["Through its 6 Se, Li1 shares edges with 6 Li and 6 Pa, and corners with 6 Zr. Through its 6 Se, Li2 shares edges with 6 Li, 4 Pa and 2 Zr, and corners with 6 Pa. Through its 6 Se, Pa shares edges with 6 Li, 4 Pa and 2 Zr, and corners with 6 Li. Through its 6 Se, Zr shares edges with 6 Li and 6 Pa, and corners with 6 Li.", "The formation energy is relative to bcc Li, tetragonal Pa, ω-Zr (lower in r²SCAN than its usual form) and trigonal Se.", "The moments on protactinium are the spins alone, without the orbital moment, which opposes the spin and is usually as large or larger. The real moments on protactinium, and their order, may be quite different, and in many such metals they vanish."]}, "run_times": {"relaxation_and_ground_state": ["The learned potential PET-MAD, first guess at the structure, which DFT may not use (16 atoms): 11 s on 4 vCPUs (AMD EPYC).", "r²SCAN single point, 2 runs (16 atoms): 18 s (5×5×5 k-mesh, light settings) and 24 s (3×3×3 k-mesh, spin-polarised) on 4 vCPUs (Intel Xeon).", "r²SCAN single point, 11 runs (spin-polarised): from 9 s (16 atoms, 5×5×5 k-mesh, light settings) to 1.9 min (32 atoms, 392 k-points) on 16 vCPUs, summing to 8.1 min.", "r²SCAN relaxation, 2 runs (spin-polarised): 59 s (32 atoms, 392 k-points, 4 steps) and 72 s (16 atoms, 5×5×5 k-mesh, 5 steps) on 16 vCPUs.", "r²SCAN single point with band energies (32 atoms, 392 k-points, bands at 56 k-points, spin-polarised): 2.5 min on 16 vCPUs (Intel Xeon).", "r²SCAN single point with density of states (32 atoms, 32 k-points, 256-point k-mesh for the density of states, spin-polarised): 67 s on 16 vCPUs (Intel Xeon).", "r²SCAN+SOC single point with density of states (32 atoms, 32 k-points, 256-point k-mesh for the density of states): 4.3 min on 16 vCPUs (Intel Xeon).", "Together these used 4.9 vCPU-hours."]}}